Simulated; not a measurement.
{"formula": "Al2Se3", "space_group": "Cc", "property": "piezoelectric response", "method": {"name": "r²SCAN, from the Berry phases and stresses of strained cells, the Born charges and the vibrations at Γ, at 0 K", "program": "dft", "known_error": "In our tests of r²SCAN on three crystals like wurtzite, d₃₃ was 2 to 20% from the measured one, and a soft crystal's coefficients, or those whose electrons' and atoms' parts largely cancel, can be much further off."}, "notes": ["The coefficients are the independent ones of one domain, in Voigt's notation, with x along a and y in the plane of a and b. e is for a held strain, and d for a free crystal.", "The remaining notes are on the crystal's structure and ground state.", "The gap in r²SCAN is typically 20 to 30% too narrow, by our tests."], "structure": {"cell": {"a": 11.824, "b": 6.78, "c": 7.392, "beta": 121.09}, "sites": [["Al", "4a", 0, 0.0657, 0], ["Al", "4a", 0.1589, 0.4035, 0.4879], ["Se", "4a", 0.0292, 0.4139, 0.1035], ["Se", "4a", 0.2021, 0.0889, 0.6288], ["Se", "4a", 0.3628, 0.4112, 0.1152]], "relaxed_in": "r²SCAN", "starting_structure": "a measured one from the Crystallography Open Database"}, "values": {"largest_longitudinal_e_C_per_m2": 0.14, "largest_longitudinal_d_pC_per_N": 2.9, "largest_shear_d_pC_per_N": 5.4, "size_of_hydrostatic_d_pC_per_N": 4.0, "largest_longitudinal_g_mV_m_per_N": 44.9, "largest_thickness_coupling_k2_percent": 0.5, "largest_shear_thickness_coupling_k2_percent": 0.8, "largest_clamped_film_e31f_C_per_m2": 0.21, "largest_harvesting_figure_GPa": 0.5, "e_C_per_m2": {"e11": 0.13, "e12": 0.06, "e13": -0.01, "e15": 0.07, "e24": 0.1, "e26": 0.02, "e31": -0.05, "e32": -0.12, "e33": -0.08, "e35": -0.08}, "d_pC_per_N": {"d11": 2.7, "d12": 0.5, "d13": -0.4, "d15": 3.6, "d24": 4.3, "d26": 1.3, "d31": -0.4, "d32": -1.9, "d33": -0.6, "d35": -3.9}, "elastic_constants_GPa": {"C11": 53.2, "C12": 17.4, "C13": 15.2, "C22": 56.9, "C23": 18.6, "C33": 93.1, "C44": 23.1, "C55": 22.0, "C66": 20.5, "C15": -3.2, "C25": -0.9, "C35": -5.4, "C46": -1.4}}, "ground_state": {"method": "r²SCAN", "program": "dft", "energy_above_hull_meV_per_atom": 0, "magnetic_order": "none"}, "notes_on_the_results": {"notes": ["The longitudinal e is largest in size along (x, y, z) = (0.99, 0.00, 0.12), at +0.14 C/m². Of that, −0.03 comes from the electrons with the atoms held, and +0.17 from the atoms' shifts, to which the vibration at 344 cm⁻¹ (87% Al and 13% Se, by kinetic energy) gives +0.20.", "A plate's most nearly longitudinal thickness vibration has a coupling k² of up to 0.5%, with the plate's normal along (x, y, z) = (0.98, 0.00, 0.18). Along it, the static permittivity with the cell held is 7.3, and the stiffness against stretching is 51 GPa. A shear thickness vibration's k² is up to 0.8%, with the normal along (x, y, z) = (−0.97, 0.00, 0.25). Its motion is along (x, y, z) = (0.39, 0.00, 0.92), with an e of 0.12 C/m² in size and a stiffness at zero field of 23.9 GPa. The static permittivity along that normal is 8.4.", "In a film that its substrate holds in the plane, the transverse coefficient e₃₁,f, which is the charge on its faces for a stretch in the plane, is up to 0.21 C/m² in size, with the film's normal along (x, y, z) = (−0.68, 0.00, 0.73). With that normal, e₃₁,f is −0.21 C/m² for a stretch along (x, y, z) = (0.73, 0.00, 0.68), against −0.14 for one across that. Of the −0.21, +0.23 comes from the electrons with the atoms held, and −0.44 from the atoms' shifts, to which the vibration at 297 cm⁻¹ (74% Al and 26% Se, by kinetic energy) gives −0.22. The harvesting figure e₃₁,f²/ε is up to 0.5 GPa, with the normal along (x, y, z) = (−0.70, 0.00, 0.71), where the film's relative permittivity is 9.9.", "In size, the largest longitudinal d is 2.9 pC/N, along (x, y, z) = (0.98, 0.00, 0.17). The largest voltage coefficient g of a plate with electrodes on its faces, which is d over the free crystal's permittivity, both along its normal, is 44.9 mV m/N, along (x, y, z) = (0.98, 0.00, 0.20). The largest shear coefficient of any cut is 5.4 pC/N in size, with the field along (x, y, z) = (−0.95, 0.00, 0.33), and the shear in a plane that contains the field. The hydrostatic coefficient, which is the polarisation that an equal pressure on all sides gives, is 4.0 pC/N in size."]}, "run_times": {"this_property": ["r²SCAN DFPT Γ-point phonons, permittivity and Born charges with their ground state (10 atoms, 60 k-points, 60-point k-mesh for the density and further k-points of its own for the field's response): 46 s on 16 vCPUs (AMD EPYC).", "r²SCAN single point with Berry-phase polarisation, 9 runs (10 atoms, 4×4×4 k-mesh): 23 to 40 s each on 4 vCPUs (AMD EPYC), summing to 4.4 min.", "Together these used 30 vCPU-minutes."]}}